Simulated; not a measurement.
{"formula": "PdSe2S2", "space_group": "P-1", "property": "relaxed structure and formation energy", "method": {"name": "r²SCAN", "program": "dft", "known_error": "On compounds other than oxides and halides in our tests, it missed measured formation enthalpies by 0.06 eV per atom and volumes by 1.6% on average. Its competing phases and elements may have used any of our builds. Put on one zero, their energies agreed within 0.13 meV per atom in nine of ten, but about one magnetic run in fifty ended in another state."}, "notes": ["A learned potential took the relaxation's first steps, and DFT finished it. No distortion of lower symmetry was looked for, except any that an order of spins or orbitals brings, so the crystal may be unstable against one.", "The hull is built from a list of measured and predicted phases of these elements, in the same method. Most of those were relaxed by a learned potential and then loosely by DFT, which in a few left the potential's cell as it was.", "In our tests the cohesive energies of 22 transition metals missed by 0.4 eV per atom on average, and a compound carries its elements' errors in proportion.", "The states at the Fermi level are averaged over about 0.1 eV.", "Our list of phases has no other structure of this formula, so none was compared."], "structure": {"cell": {"a": 3.921, "b": 4.903, "c": 5.734, "alpha": 102, "beta": 100.29, "gamma": 92.47}, "sites": [["Pd", "1a", 0, 0, 0], ["Se", "2i", 0.4523, 0.6455, 0.8628], ["S", "2i", 0.1211, 0.8765, 0.3866]], "relaxed_in": "r²SCAN", "before_relaxation": {"source": "a calculated one from the Alexandria database", "space_group": "P-1", "cell": {"a": 3.951, "b": 4.919, "c": 5.772, "alpha": 102.72, "beta": 101.42, "gamma": 91.76}, "sites": [["Pd", "1a", 0, 0, 0], ["Se", "2i", 0.4466, 0.6449, 0.8605], ["S", "2i", 0.1245, 0.8768, 0.3885]]}}, "values": {"formation_energy_eV_per_atom": -0.113, "energy_above_hull_meV_per_atom": 94, "cohesive_energy_eV_per_atom": 3.13, "band_gap_eV": 0.0, "states_at_fermi_level_per_eV_per_atom": 0.45, "unenhanced_sommerfeld_coefficient_mJ_per_K2_per_mol_of_atoms": 1.06, "density_g_per_cm3": 5.16, "volume_Å3_per_atom": 21.15, "magnetic_order": "none", "dimensions_of_bonding": 3, "is_polar": false, "nearest_neighbours_Å": {"S–S": 1.99, "Se–Se": 2.33, "Pd–S": 2.39}, "neighbours": {"Pd": "2 S at 2.39 Å and 4 Se (2 at 2.60 and 2 at 2.64 Å) [PdS₂Se₄ octahedron, angles 83 to 97°]", "Se": "1 Se at 2.33 Å and 2 Pd at 2.60 and 2.64 Å", "S": "1 S at 1.99 Å and 1 Pd at 2.39 Å (S–S–Pd 109°)"}, "shortest_distances_of_other_pairs_Å": {"Pd–Pd": 3.92}, "lowest_mixture_of_other_formulas": [{"formula": "PdS2", "space_group": "Pbca", "share_of_atoms": 0.6, "formation_energy_eV_per_atom": -0.344, "structure_is_from": "the Materials Project"}, {"formula": "Se", "share_of_atoms": 0.4}], "energy_above_that_mixture_meV_per_atom": 94}, "notes_on_the_results": {"notes": ["Through its 4 Se and 2 S, Pd shares edges with 2 Pd.", "The formation energy is relative to fcc Pd (ferromagnetic in r²SCAN, unlike the real metal; the moments lower that metal by about 10 meV per Pd atom), trigonal Se and orthorhombic S₈.", "No lower state came from starting with parallel or opposed spins."]}, "run_times": {"relaxation_and_ground_state": ["The learned potential PET-MAD, first guess at the structure, which DFT may not use (5 atoms): 11 s on 4 vCPUs (Intel Xeon).", "r²SCAN single point, 5 runs (5 atoms): from 10 s (315 k-points, light settings) to 13 s (336 k-points, light settings) on 4 vCPUs (AMD EPYC), summing to 59 s.", "r²SCAN single point, 9 runs: from 8 s (5 atoms, 315 k-points, spin-polarised, light settings) to 12 s (10 atoms, 168 k-points, spin-polarised, light settings) on 16 vCPUs (AMD EPYC), summing to 91 s.", "r²SCAN relaxation (5 atoms, 360 k-points, 8 steps): 15 s on 16 vCPUs (AMD EPYC).", "r²SCAN single point with band energies (5 atoms, 420 k-points, bands at 1,120 k-points): 15 s on 16 vCPUs (AMD EPYC).", "Together these used 37 vCPU-minutes."]}}